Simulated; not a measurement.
{"formula": "K2Tc3S6", "space_group": "C2/c", "property": "elastic stiffness", "method": {"name": "r²SCAN, from the stresses under strains of about 1% with the atoms relaxed, at 0 K", "program": "dft", "known_error": "In our tests of r²SCAN on semiconductors and insulators without moments, the bulk modulus was typically 6% from the measured one (167 crystals), and the shear modulus 4%, mostly too high (57)."}, "notes": ["The constants are the independent ones, in Voigt's notation, with x along a and y in the plane of a and b.", "The first three moduli are a polycrystal's, as Hill's means of Reuss's and Voigt's bounds, and they give the sound speeds and the Debye temperature. The hydrostatic bulk modulus is a single crystal's, in the limit of zero pressure. The minimum conductivity is Cahill's estimate of what vibrations alone would carry in the same solid fully disordered, at high temperature, and isn't the crystal's.", "An elastically stable crystal can still have unstable vibrations.", "The remaining notes are on the crystal's structure and ground state.", "The gap in r²SCAN is typically 20 to 30% too narrow, by our tests."], "structure": {"cell": {"a": 16.531, "b": 9.76, "c": 11.903, "beta": 91.49}, "sites": [["K", "4e", 0, 0.1055, 0.25], ["K", "4e", 0, 0.7137, 0.25], ["K", "8f", 0.1165, 0.2585, 0.0202], ["Tc", "8f", 0.1571, 0.3467, 0.4747], ["Tc", "8f", 0.2079, 0.1067, 0.4164], ["Tc", "8f", 0.2076, 0.1765, 0.6285], ["S", "8f", 0.0296, 0.471, 0.4261], ["S", "8f", 0.0842, 0.1392, 0.5187], ["S", "8f", 0.1481, 0.0849, 0.8033], ["S", "8f", 0.1645, 0.2772, 0.2829], ["S", "8f", 0.1644, 0.4057, 0.6684], ["S", "8f", 0.2428, 0.4618, 0.9334]], "relaxed_in": "r²SCAN", "starting_structure": "a calculated one from the Materials Project"}, "values": {"bulk_modulus_GPa": 38.3, "shear_modulus_GPa": 21.0, "young_modulus_GPa": 53.3, "poisson_ratio": 0.27, "elastically_stable": true, "elastic_constants_GPa": {"C11": 71.1, "C12": 24.5, "C13": 16.0, "C22": 55.2, "C23": 30.5, "C33": 77.6, "C44": 26.1, "C55": 15.6, "C66": 23.7, "C15": -1.8, "C25": 1.4, "C35": 4.0, "C46": 3.0}, "density_g_per_cm3": 3.9, "hydrostatic_bulk_modulus_GPa": 38.1, "bulk_modulus_bounds_GPa": [38.1, 38.4], "shear_modulus_bounds_GPa": [20.1, 21.9], "universal_anisotropy_index": 0.46, "bulk_over_shear_modulus": 1.82, "young_moduli_along_x_y_z_GPa": [59.7, 38.3, 59.9], "linear_compressibilities_along_x_y_z_per_TPa": [8.88, 10.3, 7.1], "longitudinal_sound_speed_km_per_s": 4.12, "transverse_sound_speed_km_per_s": 2.32, "mean_sound_speed_km_per_s": 2.58, "debye_temperature_K": 275, "minimum_lattice_thermal_conductivity_W_per_m_K": 0.62}, "ground_state": {"method": "r²SCAN", "program": "dft", "energy_above_hull_meV_per_atom": 0, "magnetic_order": "none"}, "run_times": {"this_property": ["r²SCAN relaxation in a fixed cell for the elastic constants, 9 runs (44 atoms, 18 k-points): from 20 s to 94 s (both of those: 5 steps) on 16 vCPUs, summing to 7.0 min."]}}